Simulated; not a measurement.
{"property": "migration barrier, by several methods", "host": "SiC", "host_structure": "3C", "defect": "interstitial La", "charge": 3, "unpaired_electrons": 0, "definition": "The highest point of the lowest path that was found on which the guest can travel without end in at least one direction, counted from the defect's lowest form (a form is a relaxed local minimum), at a fixed charge and spin. As for diffusion in equilibrium, the path needn't pass through that form, though a guest that starts there has to get out of it first. The guest may take a host atom's site while that atom stays beside it (within 3.3 Å for the lowest form, unless the path has a lower one, and about 4.7 Å on the way, or 0.3 Å more in the larger cell). It leaves out the energy to form the defect, and any trapping at others. That path is r²SCAN's, for travel in all three dimensions. Only this charge was tried. It needn't be the stable one at a given Fermi level.", "in_every_method": "The structures are r²SCAN's, in fixed supercells on the host's r²SCAN lattice, and the other methods' values are at those. A method shares the doubts of those that it builds on. There is no zero-point, thermal or spin–orbit term, and the two functionals have no added dispersion term. The values are for supercells with no spin polarisation, and a state with opposite moments on two parts of the defect can be lower. A charged cell has a uniform background, and no correction, which would nearly cancel in a barrier.", "check_against_measurements": "Only the two functionals were set against measurements of anything like this defect. The search can miss a lower form or path, which no later method would mend, and a measured barrier can include trapping or be along a harder direction.", "methods": [{"method": "r²SCAN", "program": "dft", "how": "Plane-wave PAW DFT, on the host's r²SCAN lattice, with the supercell fixed and all atoms free. Forms were relaxed from many starts and joined by climbing-image elastic bands, in r²SCAN at 420 eV, in 128 sites with one mean-value k-point. The search then went on from its low forms and hops in 250 sites with one mean-value k-point. In all it took 134 relaxations and 126 bands in r²SCAN. r²SCAN's barrier is from single points on the deciding structures, at 520 eV with 2×2×2 k-points. Those runs were made earlier, and aren't among the times below.", "known_error": "It missed 10 loosely measured barriers of interstitials, most in nitrides, by 0.43 eV on average (at worst 1.15 too low).", "barrier_eV": 3.14}, {"method": "HSE06", "program": "dft", "how": "r²SCAN's value, plus the change from r²SCAN to HSE06 in self-consistent single points, in 128 sites at 520 eV with one mean-value k-point.", "known_error": "With its own structures it did about as well as r²SCAN on those.", "barrier_eV": 3.28}, {"method": "RPA+ on r²SCAN's orbitals", "program": "dft", "how": "r²SCAN's value, plus the change from r²SCAN to exact exchange with random-phase correlation and a local short-range correction, evaluated once on r²SCAN's orbitals. That is for the whole cell of 128 sites at 500 eV, without the cores' correlation, at the one k-point (½, ½, 0).", "known_error": "It wasn't checked on this sort of defect, and was no nearer than r²SCAN to other guests' measured barriers. Another k-point moved its change by up to 0.24 eV in a test with a small gap, and by 0.03 or less in four others.", "barrier_eV": 3.22, "each_run_with_its_scf": ["25.6 minutes on 32 vCPUs, with 24 GiB", "25.1 minutes on 32 vCPUs, with 24 GiB"]}, {"method": "RPA+ on HSE06's orbitals", "program": "dft", "how": "HSE06's value, plus the change from HSE06 to exact exchange with random-phase correlation and a local short-range correction, evaluated once on HSE06's orbitals. That is for the whole cell of 128 sites at 500 eV, without the cores' correlation, at the one k-point (½, ½, 0).", "known_error": "It wasn't checked on this sort of defect, and was no nearer than r²SCAN to other guests' measured barriers. Other k-points moved its change by up to 0.05 eV in five hops in Si and Ge.", "barrier_eV": 3.22, "each_run_with_its_scf": ["29.6 minutes on 32 vCPUs, with 38 GiB", "29.0 minutes on 32 vCPUs, with 38 GiB"]}, {"method": "CCSD(T) embedded in RPA+", "program": "dft", "how": "The value in RPA+ on HSE06's orbitals, plus the change when coupled cluster with singles, doubles and perturbative triples replaces it for 80 electrons on and around 1 La, 9 C and 4 Si, in the same cell and at the same k-point. It keeps about 8 to 11 virtual natural orbitals for each occupied one, with an MP2 correction for more. The rest of the crystal stays in RPA+.", "known_error": "It wasn't checked on this sort of defect, and was no nearer than r²SCAN to other guests' measured barriers. A larger region or more virtual orbitals moved it by up to 0.03 eV in five simple closed-shell hops.", "doubts": ["Some of these results are doubtful; see the notes after them."], "barrier_eV": 3.2, "each_run_with_its_scf_and_rpa": ["100.6 minutes on 60 vCPUs, with 55 GiB", "106.4 minutes on 60 vCPUs, with 55 GiB"], "notes_on_the_results": {"doubts": ["The region's orbitals weren't clearly set apart from the rest in both structures, so the two regions may not be alike."]}}], "warnings_in_those_runs": {"correlation_precision": "With these settings, the correlated method runs partly below double precision."}, "structures": {"about": "r²SCAN's places in the smaller cell, in Å, of the atoms near the change, at the minimum and then at the saddle, where like atoms are paired by nearness. The saddle needn't lie beside the minimum, so the arrows needn't show a single hop, and an atom's periodic image may be nearer to the guest than the place that is shown. A star marks CCSD(T)'s region.", "unit_cell_ang": [[4.356, 0.0, 0.0], [0.0, 4.356, 0.0], [0.0, 0.0, 4.356]], "supercell_ang": [[0.0, 8.713, 8.713], [8.713, 0.0, 8.713], [8.713, 8.713, 0.0]], "atoms": ["La* 0.00 0.00 0.00 → 0.08 0.61 1.05", "C* 1.39 0.91 1.39 → 2.01 0.62 1.13", "Si* 0.00 -2.64 0.00 → -0.48 -1.09 -0.61", "Si* 0.06 1.80 2.28 → -0.46 2.28 2.75", "Si* 2.24 -0.46 2.24 → 2.45 -0.60 2.29", "Si* 2.28 1.80 0.05 → 2.46 1.79 -0.10", "C* 1.16 -1.83 -1.17 → 1.13 -1.62 -1.14", "C* 1.12 2.85 3.33 → 1.13 2.85 3.32", "C* -1.17 -1.84 1.16 → -1.18 -1.64 1.04", "C* 1.06 -3.74 1.05 → 1.09 -3.75 1.08", "C* -1.06 -3.74 -1.06 → -1.09 -3.75 -1.10", "C* -1.07 2.76 1.07 → -1.19 2.84 1.12", "C* -1.39 0.91 -1.40 → -1.19 0.56 -1.17", "C* -1.06 0.59 3.24 → -1.18 0.64 3.32", "Si -2.38 -2.70 0.02 → -2.28 -2.74 -0.02", "Si -0.03 -2.70 2.38 → 0.00 -2.68 2.15", "Si 0.03 -2.70 -2.38 → 0.02 -2.75 -2.26", "Si 2.38 -2.70 -0.03 → 2.21 -2.69 0.01", "Si 0.00 -5.04 0.00 → 0.00 -4.85 0.00", "Si 0.00 3.88 4.35 → 0.02 3.95 4.43", "Si -2.24 -0.46 -2.24 → -2.28 -0.51 -2.26", "Si -2.17 3.86 2.17 → -2.28 3.94 2.20", "Si -2.18 1.69 4.35 → -2.27 1.71 4.42", "C 3.31 0.61 3.31 → 3.37 0.61 3.35", "C 3.33 2.85 1.11 → 3.36 2.87 1.09", "C 3.28 -1.57 1.10 → 3.37 -1.66 1.08", "C 3.24 0.59 -1.06 → 3.37 0.60 -1.17", "C -1.10 -1.57 -3.29 → -1.09 -1.59 -3.27", "C -1.09 4.95 3.26 → -1.09 4.96 3.28", "C -1.08 2.78 5.44 → -1.09 2.79 5.44", "Si 4.37 1.70 2.19 → 4.39 1.70 2.19", "Si -2.28 1.80 -0.06 → -2.30 1.70 -0.02", "Si -2.20 -0.49 2.20 → -2.29 -0.50 2.18", "Si 4.37 -0.48 0.00 → 4.39 -0.50 -0.01", "Si -0.05 1.80 -2.28 → 0.00 1.66 -2.20", "C -3.28 -1.57 -1.11 → -3.31 -1.60 -1.11", "C -3.26 2.77 3.26 → -3.31 2.79 3.28", "Si 2.20 1.70 4.36 → 2.21 1.67 4.37", "Si 2.19 3.90 2.19 → 2.21 3.89 2.15", "Si 0.00 3.88 0.00 → 0.00 3.89 0.02", "Si 0.01 -0.48 4.37 → 0.00 -0.46 4.37", "C 1.07 2.76 -1.08 → 1.07 2.71 -1.02", "C 1.10 -1.57 3.28 → 1.07 -1.52 3.21", "Si 2.20 -0.49 -2.20 → 2.21 -0.47 -2.21"]}, "run_times": ["r²SCAN single point, in the DFT code, 3 runs (129 atoms): 10 to 11 s each on 16 vCPUs (AMD EPYC).", "HSE06 single point, in the DFT code, 2 runs (129 atoms): 49 to 50 s each on 16 vCPUs (AMD EPYC).", "RPA+ single point on r²SCAN's orbitals, in the DFT code, 2 runs (129 atoms): 1,509 to 1,540 s each on 32 vCPUs (AMD EPYC).", "RPA+ single point on HSE06's orbitals, in the DFT code, 2 runs (129 atoms): 1,743 to 1,777 s each on 32 vCPUs (AMD EPYC).", "CCSD(T) within RPA+ single point on HSE06's orbitals, in the DFT code, 2 runs (129 atoms): 6,040 to 6,388 s each on 60 vCPUs (Intel Xeon)."]}